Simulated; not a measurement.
{"formula": "Ca2MgPt3Ge4", "space_group": "P-4m2", "property": "optical response and colour of a metal", "method": {"name": "r²SCAN", "program": "dft", "known_error": "In our tests on 21 metals, its reflectance near 633 nm missed the measured one by 4 percentage points in the median, but by 19 to 28 in copper, TiN and AuAl₂, and in an earlier test by 38 in VN."}, "notes": ["The spectrum is that of independent particles, without local fields or spin–orbit coupling. The free electrons' damping isn't calculated, but taken as 0.1 eV. The transitions between bands are smeared by 0.1 eV, and their lifetimes, which would smooth peaks and dips, are left out.", "A reflectance is a flat surface's at normal incidence, and the colour is that of its mirror reflection in daylight. They and ε are means over polarisations. The film is free-standing and has that mean ε, and the sunlight is AM1.5G. The sphere is far smaller than the wavelength, and a value for a range is a mean over photon energy. The dip is the lowest clear local minimum from 390 to 750 nm, and its place is only rough.", "The lowest plasmon is taken as the first energy at which ε₁ rises through zero with an ε₂ under 2, or under 5 if that zero is sharp. The strongest peak of energy loss can lie far higher. Over 8 eV ε₁ often grazes zero, so the plasmon can be many eV wide, and another zero could have counted. Its energy hasn't been tested against measurement."], "values": {"unscreened_plasma_energy_of_free_electrons_eV": 5.12, "least_unscreened_plasma_energy_over_polarisations_eV": 4.47, "polarisation_of_plasmon_and_onset": "across c", "lowest_plasmon_eV": 14.44, "interband_onset_eV": null, "reflectance_percent": {"450 nm": 35, "550 nm": 53, "633 nm": 61, "650 nm": 63}, "permittivity_at_633_nm": {"ε1": -7.7, "ε2": 11}, "dip_in_reflectance": {"wavelength_nm": 410, "reflectance_percent": 29}, "interband_ε2": {"0.5 eV": 59, "0.75 eV": 37, "1 eV": 21, "1.25 eV": 18, "1.5 eV": 15, "2 eV": 10, "3 eV": 6.1, "5 eV": 6.6}, "plasmonic_quality_−ε1/ε2_at_633_nm": 0.72, "colour_CIELAB": {"L*": 78, "a*": 0, "b*": 20, "C*": 20}, "sunlight_absorbed_by_an_opaque_piece_percent": 38, "daylight_through_a_10_nm_film_percent": 43, "width_of_hyperbolic_range_eV": 0.0, "absorption_of_a_small_sphere_in_water_um2_per_um3": {"400 to 700 nm": 29, "700 to 1350 nm": 6.3}, "mean_interband_ε2_from_800_to_2500_nm": 28}, "structure": {"cell": {"a": 4.251, "c": 10.649}, "sites": [["Ca", "2g", 0, 0.5, 0.2539], ["Mg", "1a", 0, 0, 0], ["Pt", "1b", 0.5, 0.5, 0], ["Pt", "2g", 0, 0.5, 0.6233], ["Ge", "1c", 0.5, 0.5, 0.5], ["Ge", "1d", 0, 0, 0.5], ["Ge", "2g", 0, 0.5, 0.8546]], "relaxed_in": "r²SCAN", "starting_structure": "a calculated one from the Alexandria database"}, "ground_state": {"method": "r²SCAN", "program": "dft", "energy_above_hull_meV_per_atom": 52, "magnetic_order": "none"}, "notes_on_the_results": {"notes": ["The free electrons' plasma energy is 5.12 eV (5.4 across c and 4.5 along c). The plasmon is given for light polarised across c, where the crystal conducts best. That polarisation's ε₁ first rises through zero at 2.67 eV, but with an ε₂ of 6.4 that is too damped to count as a plasmon. The lowest zero that is sharp, or has little loss, is the plasmon at 14.44 eV.", "Up to 8 eV, the mean ε₂ of the transitions between bands has a local peak of 9.4 at 3.6 eV. For light polarised across c, the ε₂ of the transitions between bands is already over 1 at 0.3 eV, the lowest energy that is looked at, so no onset is given. A clear window, in which it stays under 1 just above the plasmon, is looked for only where the plasmon lies under 5 eV.", "At 633 nm, depending on the polarisation, it reflects 58% across c and 67% along c, a contrast of 9 points.", "Between 0.5 and 5 eV, a small sphere of it in water absorbs with its most prominent peak at 2.61 eV, where its cross-section for each volume is 39 μm² per μm³ and ε is −3.1 + 6.0i for the polarisation that absorbs most. By 5 eV that cross-section has risen further, to 58. The sphere's plasmon needs ε₁ near −3.5 and a small ε₂.", "From 4.61 eV to 7.06 eV, ε₁ is negative for one polarisation and positive for another, and that is the widest of several such stretches. But to count as hyperbolic it has to be larger in size than ε₂ in both, and no such range is 0.05 eV wide. Within that stretch it comes nearest at 5.88 eV, where ε is 1.4 + 6.4i across c and −1.5 + 5.2i along c."]}, "run_times": {"this_property": ["r²SCAN single point with independent-particle optics (10 atoms, 294 k-points, 147-point k-mesh for the optics, 154 bands, k·p interpolation between the k-points): 1.7 min on 4 vCPUs (AMD EPYC)."]}}